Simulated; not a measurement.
{"formula": "C3H12Ag2Br2N6S3", "space_group": "P2/c", "property": "band gap", "method": {"name": "HSE06, without phonons or spin–orbit coupling, but for the values that name the coupling", "program": "dft", "known_error": "In our tests on 80 compounds of Cu or Ag, HSE06 missed the measured gap by 0.35 eV on average, and was usually too narrow."}, "structure": {"cell": {"a": 4.157, "b": 8.192, "c": 20.437, "beta": 93.62}, "sites": [["Ag", "4g", 0.4697, 0.0483, 0.3222], ["C", "2e", 0, 0.3681, 0.25], ["C", "4g", 0.0808, 0.2389, 0.5946], ["N", "4g", -0.0079, 0.3829, 0.5693], ["N", "4g", 0.0282, 0.1051, 0.9361], ["N", "4g", 0.1776, 0.4483, 0.2952], ["H", "4g", 0.0297, 0.0066, 0.0821], ["H", "4g", 0.0858, 0.4875, 0.5885], ["H", "4g", 0.1607, 0.3886, 0.9713], ["H", "4g", 0.1804, 0.1139, 0.9768], ["H", "4g", 0.1893, 0.4282, 0.7948], ["H", "4g", 0.3034, 0.3877, 0.3319], ["S", "2e", 0, 0.1562, 0.25], ["S", "4g", 0.3185, 0.2311, 0.6663], ["Br", "4g", 0.4564, 0.2546, 0.074]], "relaxed_in": "r²SCAN+rVV10", "starting_structure": "a calculated one from the Materials Project"}, "values": {"band_gap_eV": 3.98, "gap_type": "direct", "valence_top_at": "Γ", "conduction_bottom_at": "Γ", "least_direct_gap_eV": 3.98, "band_gap_with_spin_orbit_eV": 3.96}, "ground_state": {"method": "r²SCAN+rVV10", "program": "dft", "energy_above_hull_meV_per_atom": 53, "band_gap_eV": 3.15, "magnetic_order": "none"}, "notes_on_the_results": {"notes": ["The gap with spin–orbit coupling is HSE06's, less the 0.02 eV that the coupling takes from the gap in r²SCAN on this structure."]}, "run_times": {"this_property": ["HSE06 single point with band energies (56 atoms, 15 k-points, bands at 7 k-points): 53 s on 32 vCPUs (Intel Xeon).", "r²SCAN single point, 2 runs (56 atoms): 12 s (18 k-points) and 22 s (64 k-points) on 16 vCPUs (Intel Xeon).", "r²SCAN single point with band energies, 2 runs (56 atoms, 18 k-points): 16 s (bands at 15 k-points) and 23 s (bands at 66 k-points) on 16 vCPUs.", "r²SCAN+SOC single point with band energies (56 atoms, 18 k-points, with a search for the band edges over many further k-points): 23 s on 16 vCPUs (AMD EPYC).", "Together these used 54 vCPU-minutes.", "Of these, the runs added for a study of the band edges with spin–orbit coupling (methods run: r²SCAN, r²SCAN+SOC) used 26 vCPU-minutes.", "A calculation may also rest on runs that weren't added for it."]}}